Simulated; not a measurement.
{"formula": "Rb4P3", "space_group": "Cmcm", "property": "refractive index and optical absorption", "method": {"name": "r²SCAN+rVV10 by independent particles, moved to HSE06's gap, without excitons, local fields, phonons or spin–orbit coupling", "program": "dft", "known_error": "We have no test on magnets, and in our tests on 54 other crystals with direct gaps over 1.2 eV, it missed the refractive index measured below the gap by 3% on average."}, "notes": ["The onsets share the error of HSE06's gap. We have no test on such magnets, and in our tests on 44 magnetic insulators of 3d metals HSE06 missed the measured gap by 0.7 eV on average.", "The remaining notes are on the crystal's structure and ground state.", "r²SCAN+rVV10 can choose the wrong magnetic order, or give one to a crystal that really has none."], "caution": "Some of these results are doubtful; see the notes after them.", "structure": {"cell": {"a": 5.273, "b": 11.584, "c": 15.019}, "sites": [["Rb", "4a", 0, 0, 0], ["Rb", "4c", 0, 0.0216, 0.25], ["Rb", "8f", 0, 0.3109, 0.1115], ["P", "4c", 0, 0.7167, 0.25], ["P", "8f", 0, 0.3789, 0.6248]], "relaxed_in": "r²SCAN+rVV10", "starting_structure": "a calculated one, made by putting other elements into a structure from the Materials Project or the Crystallography Open Database and relaxing it with the learned potential PET-OMat"}, "values": {"refractive_index_at_long_wavelengths": 2.59, "electronic_permittivity": 6.75, "refractive_index_at_589_nm": 2.58, "refractive_index_at_589_nm_by_polarisation": {"along a": 1.83, "along b": 2.42, "along c": 3.47}, "birefringence_at_long_wavelengths": 0.597, "birefringence_at_589_nm": 1.648, "abbe_number": null, "onset_of_direct_absorption_at_1_per_μm_eV": 0.96, "onset_above_band_gap_eV": 0.17, "onset_of_direct_absorption_at_10_per_μm_eV": 1.01, "direct_absorption_at_589_nm_per_μm": 7.8, "efficiency_of_an_ideal_solar_cell_0.5_μm_thick_by_direct_absorption_percent": 21.4}, "ground_state": {"method": "r²SCAN+rVV10", "program": "dft", "energy_above_hull_meV_per_atom": 1, "magnetic_order": "antiferromagnetic"}, "notes_on_the_results": {"notes": ["Every transition is moved up by 0.42 eV, which makes the least direct gap 0.79 eV, as in HSE06. That is also its band gap.", "The transition across r²SCAN+rVV10's least direct gap is forbidden or nearly so: its Kane energy 2|p|²/m is under 0.01 eV. The first transition at that point whose mean Kane energy is 1 eV or more lies 2.98 eV higher.", "The polarisations' onsets lie close together: their spread, from where one reaches 1 per μm to where all do, is 0.03 eV.", "Up to 8 eV, the mean ε₂, smoothed by 0.1 eV, has 5 peaks, of which the lowest in energy and the most prominent are 7.8 at 1.1 eV, 3.6 at 2.2 eV, 5.1 at 3.8 eV and 5.7 at 5.5 eV.", "Light of 589 nm lies above the direct gap, so the index there is the real part of a complex one, which we haven't tested and which can change fast with the wavelength. The mean index doesn't rise from 656 nm to 486, where it is 2.48 and 2.35, so it has no Abbe number.", "The mean indices, the absorption, its onsets and the efficiency are from n and k averaged over the three principal polarisations, whose permittivities are the eigenvalues of the complex tensor. The electronic permittivity is the mean of those eigenvalues in the static limit, and so needn't be the mean index squared. At 589 nm the three polarisations have indices of 1.83, 2.42 and 3.47, and coefficients 4πk/λ of 4.2, 0.57 and 19 per μm. Where the polarisations differ much, a real film or powder can be far from their mean, depending on its grains' size and orientation.", "Sunlight (AM1.5G) offers 55.1 mA/cm² above the band gap of 0.79 eV, of which a film 500 nm thick on a mirror, with no reflection at its front, absorbs 46.0. With only the radiative loss of a perfect absorber with that gap, a film's efficiency would be 21.4%. That is as uncertain as the absorption near the edge.", "The shift exceeds the gap that it corrects, so the strength of the absorption near the edge is uncertain. Where that absorption is strong, the index is uncertain too, even at long wavelengths. In a magnet one shift for all transitions is crude, and those within an ion's own shell, which colour many such crystals, are missing. Local fields, which are strong in a molecule or a molecular ion, would lower the index most along its bonds, and can halve the birefringence.", "The remaining notes are on the crystal's structure and ground state.", "In r²SCAN+rVV10, a gap as narrow as this crystal's is often half the real one, or less."]}, "run_times": {"this_property": ["HSE06 single point with band energies (28 atoms, 6 k-points, bands at 9 k-points, spin-polarised): 35 s on 32 vCPUs (AMD EPYC).", "r²SCAN+rVV10 single point with independent-particle optics (28 atoms, 48 k-points, 260 bands, k·p interpolation between the k-points, spin-polarised): 4.9 min on 16 vCPUs (Intel Xeon).", "r²SCAN+rVV10 single point with independent-particle optics (28 atoms, 48 k-points, 1 k-point for the optics, 37 empty bands, spin-polarised): 1.9 min on 16 vCPUs (Intel Xeon).", "Together these used 2.1 vCPU-hours."]}}